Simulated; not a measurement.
{"property": "migration barrier of a dopant or an impurity", "host": "CdTe", "host_structure": "zinc-blende", "guest": "S", "defect": "interstitial S", "charge": 0, "unpaired_electrons": 0, "choice_of_charge": "A rough first look in r²SCAN tried the charges +2, 0 and −2. This one was taken as the lowest of those over part of the gap. It needn't be the stable one at a given Fermi level.", "definition": "The highest point of the lowest path that was found on which the guest can travel without end in at least one direction, counted from the defect's lowest form (a form is a relaxed local minimum), at a fixed charge and spin. As for diffusion in equilibrium, the path needn't pass through that form, though a guest that starts there has to get out of it first. The guest may take a host atom's site while that atom stays beside it (within 3.3 Å for the lowest form, unless the path has a lower one, and about 4.7 Å on the way, or 0.3 Å more in the larger cell). It leaves out the energy to form the defect, and any trapping at others.", "method": "Plane-wave PAW DFT in our DFT code, on the host's r²SCAN lattice, with the supercell fixed and all atoms free. Forms were relaxed from many starts and joined by climbing-image elastic bands, in r²SCAN at 420 eV, in 64 sites with 2×2×2 k-points. The search then went on from its low forms and hops in 128 sites with one mean-value k-point. In all it took 84 relaxations and 66 bands in r²SCAN. r²SCAN's barrier is from single points on the deciding structures, at 520 eV with 2×2×2 k-points. HSE06's adds to each of those the change from r²SCAN to HSE06 in the 64-site cell, where both relaxed the forms and the bands. HSE06 had no search of its own. The barrier has no spin polarisation. Single points at 420 eV, with the searches' k-points, then tested the lowest form and the highest saddle against r²SCAN's triplet and, if that lay under 2.5 eV above, against a start with opposite spins. Warnings about magnetism can come from those. There is no zero-point, thermal, spin–orbit or added dispersion term.", "known_errors": "Against measured barriers of interstitials, r²SCAN missed 13 in covalent semiconductors, mostly silicon, by 0.11 eV on average (at worst 0.75 too low); 5 of H, Li and He in TiO₂, SnO₂ and In₂O₃ by 0.42 eV on average (at worst 1.15 too low); and 10 loosely measured ones, most in nitrides, by 0.43 eV on average (at worst 1.15 too low). HSE06 did about as well. None was of a halogen or in HfO₂, ZrO₂ or Al₂O₃, and a measured barrier can include trapping or be along a harder direction. The search can miss a lower form or path. A second one, with other random starts and twice the effort, moved 3 of 97 barriers by over 0.1 eV. VASP, on the same structures, came within 0.02 eV of 18 r²SCAN barriers of closed-shell defects in hosts with a gap, on average, and 0.11 at worst.", "doubts": ["Some of these results are doubtful; see the notes after them."], "migration_barrier_eV": {"r2SCAN": 0.37, "HSE06": 0.41}, "r2SCAN_barrier_is_for_travel": "in all three dimensions", "directions": {"about": "These are r²SCAN's as relaxed, and those by extent count from form A. Directions and planes are in the conventional cell, and stand for their equivalents, which together may span more dimensions than one path does. All but the lowest had a lighter search, and so are upper bounds.", "r2SCAN_barriers_by_extent_of_travel_eV": {"in all three dimensions": 0.23}}, "path": {"about": "Structures and energies here are r²SCAN's as relaxed, before the final single points, and energies count from form A. A letter stands for all of a form's copies by symmetry, and a hop may be taken either way. Up to five of the lowest forms are listed, with those on the path. Other atoms than those named may lie well off their sites.", "forms": {"A": {"r2SCAN_energy_eV": 0.0, "is": "S between the sites. Nearest to the guest are 1 Te at 2.42 Å and 2 Cd at 2.52 to 2.62 Å."}, "B": {"r2SCAN_energy_eV": 0.05, "is": "S between the sites. Nearest to the guest are 1 Te at 2.42 Å and 1 Cd at 2.46 Å."}}, "hops": [{"hop": 1, "between": ["A", "B"], "largest_moves": "S by 1.7 Å", "r2SCAN_energies_along_it_eV": [-0.05, -0.03, -0.01, 0.1, 0.23, 0.1, -0.01], "is_the_highest": true}, {"hop": 2, "between": ["A", "B"], "largest_moves": "S by 0.7 Å", "r2SCAN_energies_along_it_eV": [0.0, 0.01, 0.04, 0.08, 0.08]}, {"hop": 3, "between": ["A", "A"], "largest_moves": "Te by 1.4 Å and S by 1.4 Å", "r2SCAN_energies_along_it_eV": [0.0, 0.14, 0.01, 0.04, 0.05, 0.0]}], "a_sequence_of_hops_that_repeats": [1, 2, 3], "at_the_highest_saddle": "Nearest to the guest are 1 Cd at 2.41 Å and 2 Te at 2.69 Å."}, "r2SCAN_as_relaxed_by_sites_in_the_supercell_eV": {"64": 0.37, "128": 0.23, "64, for the larger cell's form and saddle": 0.37}, "structures": {"about": "The cells are the host's r²SCAN ones. The atoms are those within 4.5 Å of the guest, in Å from it, as r²SCAN relaxed them. The saddle needn't lie beside the lowest form.", "space_group": "F-43m (216)", "conventional_cell_ang": [[6.557, 0.0, 0.0], [0.0, 6.557, 0.0], [0.0, 0.0, 6.557]], "supercell_ang": [[0.0, 13.115, 13.115], [13.115, 0.0, 13.115], [13.115, 13.115, 0.0]], "lowest_form": ["S 0.00 0.00 0.00", "Te 2.15 -1.11 -0.02", "Cd -0.58 1.18 -2.15", "Cd -0.72 -2.16 1.30", "Te -2.16 2.84 -0.45", "Cd 3.26 1.14 1.30", "Te -2.20 -0.49 3.01", "Te 1.30 2.64 2.75", "Cd -3.69 1.14 1.23", "Te -2.04 -0.59 -3.77", "Te -2.06 -3.85 -0.48", "Cd -0.37 4.32 1.17"], "highest_saddle": ["S 0.00 0.00 0.00", "Cd 2.41 0.00 0.00", "Te -0.07 1.90 1.90", "Te -0.07 -1.90 -1.90", "Cd -1.58 -0.02 -3.34", "Cd -1.58 0.02 3.34", "Cd -1.58 3.34 0.02", "Cd -1.58 -3.34 -0.02", "Te -3.13 1.64 -1.64", "Te -3.13 -1.64 1.64", "Te 3.61 1.74 -1.74", "Te 3.61 -1.74 1.74"]}, "notes_on_the_results": {"doubts": ["The final single points moved r²SCAN's barrier by +0.14 eV, so it depends on the k-points, or on which electronic state a run finds."]}, "warnings_in_any_run_including_those_set_aside": {"cutoff_below_recommended": "The cutoff of 420 eV is below the recommended 500 eV.", "lost_moment": "An atom or the cell lost its initial magnetic moment.", "barrier_in_doubt": "The path is highest at an end point, so it has no barrier, to the accuracy of force_tolerance.", "neb_end_point": "The first end point is at least 0.075 eV higher than another geometry on the same side of the energy maximum, so the barrier from this end point is underestimated."}, "run_times": ["a first look at one charge, with several r²SCAN relaxations side by side, in our DFT code (65 atoms): 2,274 s on 16 vCPUs (AMD EPYC).", "a stretch of the search, which is many r²SCAN relaxations and elastic bands, in our DFT code, 9 runs (65 to 129 atoms): 4,241 to 6,701 s each on 16 vCPUs (AMD EPYC).", "r²SCAN single point, in our DFT code, 2 runs (65 atoms): 133 to 141 s each on 16 vCPUs (AMD EPYC).", "r²SCAN single point, at the higher cutoff and on the finer mesh, in our DFT code, 6 runs (129 atoms): 330 to 474 s each on 16 vCPUs (AMD EPYC).", "relaxations in r²SCAN and then in HSE06, in our DFT code, 2 runs (65 atoms): 751 to 812 s each on 16 vCPUs (AMD EPYC).", "elastic bands in r²SCAN and then in HSE06, with their ends' relaxations, in our DFT code, 4 runs (65 atoms): 1,011 to 1,634 s each on 32 vCPUs (AMD EPYC).", "HSE06 single point, in our DFT code (65 atoms): 903 s on 16 vCPUs (AMD EPYC).", "r²SCAN single points that test a closed shell against spin-polarised states, in our DFT code (129 atoms): 917 s on 16 vCPUs (AMD EPYC).", "r²SCAN and HSE06 single points that test a closed shell against spin-polarised states, in our DFT code, 2 runs (65 atoms): 4,189 to 4,357 s each on 16 vCPUs (AMD EPYC)."]}